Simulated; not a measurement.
{"formula": "KSrVO4", "space_group": "P2_12_12_1", "property": "elastic stiffness", "method": {"name": "r²SCAN, from the stresses under strains of about 1% with the atoms relaxed, at 0 K", "program": "dft", "known_error": "In our tests of r²SCAN on semiconductors and insulators without moments, the bulk modulus was typically 6% from the measured one (167 crystals), and the shear modulus 4%, mostly too high (57)."}, "notes": ["The constants are the independent ones, in Voigt's notation, with x along a and y in the plane of a and b.", "The first three moduli are a polycrystal's, as Hill's means of Reuss's and Voigt's bounds, and they give the sound speeds and the Debye temperature. The hydrostatic bulk modulus is a single crystal's, in the limit of zero pressure. The minimum conductivity is Cahill's estimate of what vibrations alone would carry in the same solid fully disordered, at high temperature, and isn't the crystal's.", "An elastically stable crystal can still have unstable vibrations.", "The remaining notes are on the crystal's structure and ground state.", "In a chromate or an alkali metal's vanadate, the gap in r²SCAN can be too wide, as four were by 15 to 23% in our tests."], "values": {"bulk_modulus_GPa": 63.5, "shear_modulus_GPa": 35.1, "young_modulus_GPa": 89.0, "poisson_ratio": 0.27, "elastically_stable": true, "elastic_constants_GPa": {"C11": 112, "C12": 32.2, "C13": 42.1, "C22": 117, "C23": 38.1, "C33": 119, "C44": 34.5, "C55": 32.5, "C66": 31.3}, "density_g_per_cm3": 3.72, "hydrostatic_bulk_modulus_GPa": 63.4, "bulk_modulus_bounds_GPa": [63.4, 63.6], "shear_modulus_bounds_GPa": [34.9, 35.3], "universal_anisotropy_index": 0.06, "bulk_over_shear_modulus": 1.81, "young_moduli_along_x_y_z_GPa": [93.4, 101, 96.7], "linear_compressibilities_along_x_y_z_per_TPa": [5.62, 5.46, 4.67], "longitudinal_sound_speed_km_per_s": 5.45, "transverse_sound_speed_km_per_s": 3.07, "mean_sound_speed_km_per_s": 3.42, "debye_temperature_K": 409, "minimum_lattice_thermal_conductivity_W_per_m_K": 1.0}, "structure": {"cell": {"a": 5.829, "b": 7.445, "c": 9.942}, "sites": [["K", "4a", 0.0165, 0.0926, 0.4224], ["Sr", "4a", 0.0208, 0.2505, 0.8013], ["V", "4a", 0.0157, 0.5253, 0.4161], ["O", "4a", 0.0066, 0.4299, 0.5732], ["O", "4a", 0.0684, 0.7477, 0.4367], ["O", "4a", 0.2362, 0.9843, 0.1687], ["O", "4a", 0.2439, 0.443, 0.3276]], "relaxed_in": "r²SCAN", "starting_structure": "a measured one from the Crystallography Open Database"}, "ground_state": {"method": "r²SCAN", "program": "dft", "energy_above_hull_meV_per_atom": 0, "magnetic_order": "none"}, "run_times": {"this_property": ["r²SCAN relaxation in a fixed cell for the elastic constants, 7 runs (28 atoms, 54 k-points): from 26 s to 1.9 min (both of those: 5 steps) on 16 vCPUs, summing to 6.0 min."]}}